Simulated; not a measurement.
{"formula": "VFeIrPt", "space_group": "Pmmm", "property": "magnetic moments under pressure", "method": {"name": "r²SCAN, from cells of slightly less and more volume with the shape and atoms relaxed, at 0 K", "program": "dft", "known_error": "In our tests of r²SCAN on three strongly magnetic metals, the net moment's fall with pressure was within 12% of the measured one in two of them, but three times too small in YFe₂, and in 29 crystals whose d ln m/d ln V was 1 or more, another meta-GGA found no magnetic order in half, and typically differed by a factor of two in the rest."}, "notes": ["The values leave out spin–orbit coupling.", "The remaining notes are on the crystal's structure and ground state.", "r²SCAN puts the magnetic metals Cr, Fe and Co too low in energy beside many of their compounds, so one that has been made can seem unstable, most of all where that element is among its competing phases.", "r²SCAN can give a metal moments that are too large, or that the real one lacks, and can choose the wrong order."], "values": {"log_moment_slope_with_log_volume": 1.18, "hydrostatic_bulk_modulus_GPa": 237}, "structure": {"cell": {"a": 3.693, "b": 3.824, "c": 3.896}, "sites": [["V", "1a", 0, 0, 0], ["Fe", "1g", 0, 0.5, 0.5], ["Ir", "1f", 0.5, 0.5, 0], ["Pt", "1d", 0.5, 0, 0.5]], "relaxed_in": "r²SCAN", "starting_structure": "a calculated one from the Alexandria database"}, "ground_state": {"method": "r²SCAN", "program": "dft", "energy_above_hull_meV_per_atom": 11, "magnetic_order": "ferrimagnetic"}, "notes_on_the_results": {"notes": ["With 2% less and more volume (steps of 0.02 in ln V), and the shape and atoms relaxed, in the same magnetic order, the pressure changes by +4.98 and −4.51 GPa, which is a bulk modulus of 237 GPa. Each 1% of volume changes a by 0.31%, b by 0.34% and c by 0.35%.", "The integral of the spin density's size, which is 1.40 μB per atom, changes by −2.37% when squeezed and by +2.34% when stretched, so d ln m/d ln V is 1.18. The net moment changes by +0.002 and −0.004 μB per formula unit."]}, "run_times": {"this_property": ["r²SCAN relaxation in a fixed cell, 6 runs (4 atoms, 3,744 k-points, spin-polarised, 1 step): 14 to 19 s each on 16 vCPUs (AMD EPYC), summing to 1.7 min."]}}